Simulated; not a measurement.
{"material": "amorphous Ta₈₄Al₁₆ oxide", "nominal_atomic_percent": {"Al": 4.79, "O": 70.06, "Ta": 25.15}, "how_its_cells_were_made": "The learned potential PET-MAD-S 1.6 cooled 6 melts of about 100 atoms (starting temperature 4300 to 4400 K) at 94 to 97 K/ps, with its pressure corrected to DFT's, to 45% of their starting temperature, and then to 300 K in a few ps. VASP, in r²SCAN+rVV10 without spin, then relaxed each glass's atoms and volume at 0 K. Springs kept the hot anions from pairing. So fast a quench leaves more disorder than a real glass has, and the composition may really crystallise or unmix.", "cell": "Number 6 of 6. One cell's values scatter about the glass's.", "atoms_in_the_cell": {"Al": 5, "O": 70, "Ta": 25}, "structure": {"method": "A learned potential's quench, last relaxed in r²SCAN+rVV10 by our DFT code.", "cubic_cell_side_angstrom": 11.203, "positions_angstrom": {"Al": [[7.49, 8.54, 11.17], [2.94, 4.7, 1.13], [7.22, 3.98, 9.59], [0.4, 10.81, 2.81], [8.14, 4.09, 5.17]], "O": [[6.08, 8.96, 5.44], [1.67, 9.14, 6.46], [8.69, 4.79, 8.95], [3.15, 2.1, 0.33], [8.44, 1.5, 1.35], [9.43, 9.09, 7.31], [8.49, 3.0, 3.82], [1.01, 7.94, 10.9], [7.22, 10.84, 7.73], [10.45, 6.41, 7.64], [4.22, 0.45, 2.81], [4.49, 6.18, 7.1], [2.76, 9.65, 0.68], [3.12, 1.41, 5.57], [0.68, 9.92, 4.25], [6.4, 6.57, 8.94], [8.06, 6.98, 0.35], [5.13, 2.86, 4.03], [7.96, 2.43, 9.91], [6.68, 4.63, 11.11], [7.64, 6.86, 6.69], [8.74, 0.38, 4.97], [4.96, 0.06, 0.44], [9.52, 0.68, 7.68], [7.55, 9.81, 1.2], [1.01, 0.67, 6.72], [5.13, 8.81, 8.07], [2.93, 8.17, 9.54], [9.19, 6.29, 2.56], [2.01, 6.04, 8.12], [10.94, 4.3, 3.05], [1.82, 2.29, 8.63], [0.63, 7.21, 2.97], [6.19, 4.02, 8.18], [10.44, 7.77, 4.96], [9.75, 0.44, 10.33], [9.35, 5.38, 5.23], [2.16, 4.26, 10.75], [2.71, 8.56, 3.23], [0.14, 2.33, 0.86], [0.33, 9.55, 1.61], [1.72, 0.78, 2.44], [10.83, 3.05, 9.77], [0.18, 5.67, 10.02], [11.15, 9.66, 9.31], [5.37, 6.79, 3.87], [4.29, 0.12, 7.54], [8.19, 2.88, 6.46], [3.23, 7.59, 5.38], [9.22, 4.04, 0.65], [5.71, 8.39, 10.95], [6.52, 4.77, 5.43], [1.63, 0.38, 10.82], [4.0, 10.24, 5.32], [2.34, 6.38, 1.0], [8.24, 9.29, 9.81], [2.37, 10.46, 8.58], [4.47, 4.8, 1.93], [5.21, 9.19, 2.64], [2.61, 3.86, 6.64], [0.8, 2.54, 4.7], [2.19, 3.61, 2.31], [11.08, 3.65, 7.18], [3.68, 5.06, 4.7], [6.99, 4.87, 2.74], [6.76, 0.55, 3.17], [3.95, 5.99, 10.13], [10.46, 0.94, 3.01], [6.13, 0.77, 5.75], [1.14, 6.23, 5.33]], "Ta": [[6.22, 5.6, 7.22], [9.41, 2.18, 11.04], [2.75, 5.71, 6.24], [1.35, 8.26, 4.79], [9.45, 10.34, 8.91], [2.03, 6.36, 9.98], [10.46, 5.98, 3.75], [1.49, 2.45, 10.4], [8.08, 1.04, 6.56], [1.62, 8.14, 1.6], [1.27, 2.57, 6.54], [10.48, 4.75, 8.69], [5.63, 10.18, 6.92], [4.66, 1.17, 4.55], [6.04, 10.62, 1.83], [8.58, 1.31, 3.23], [0.71, 2.69, 2.75], [1.67, 9.7, 10.08], [5.24, 4.83, 3.59], [4.65, 8.41, 4.31], [2.56, 10.83, 6.72], [9.4, 7.42, 6.54], [4.92, 7.54, 9.54], [3.13, 0.42, 1.09], [7.92, 5.29, 1.13]]}}, "density": {"method": "The volume that VASP's r²SCAN+rVV10 gave after the learned potential's quench.", "known_error": "It was 4% from the measured density (root mean square) in 45 oxide glasses and dense films.", "g_per_cm3": 6.82}, "thermal_conductivity": {"method": "Calculated by the harmonic theory of Allen and Feldman, in r²SCAN+rVV10 without spin, by our plane-wave PAW DFT code. That relaxed the cell's atoms again at its volume, to 0.003 eV/Å, and found its force constants by perturbation theory, at 500 eV and Γ. They were interpolated to 4×4×4 wavevectors, with the long-ranged forces of the Born charges. A mode's diffusivity sums its couplings to the others by the heat flux, and we gave that sum's delta function a Gaussian's standard deviation of 1.1 meV, which is four spacings of the lower half of the modes. The modes have Bose–Einstein statistics, and the structure is frozen at every temperature. Anharmonicity, the long free paths of sound waves, any electrons' heat and a film's interfaces are left out.", "known_error": "It usually reads low, and it failed its check on films. For about 55 bulk oxide glasses at room temperature, it gave a median 0.8 of the measured value, and 0.65 to 1.1 for eight in ten. About a quarter of those were measured as diffusivities, which we multiplied by our own heat capacities. For 19 oxide and nitride films the median was 0.8 too, but that range was 0.5 to 1.6, and it predicted the changes between one laboratory's films no better than assuming none. In–Zn and In–Ga–Zn oxides read 0.45 to 0.75, and no oxide of Hf or Zr could be checked. Other temperatures are nearly unchecked, and the cold values can be much lower still, as Si₃N₄'s was at 100 K.", "at_300_k_w_per_m_k": 0.67, "along_x_y_and_z_at_300_k_w_per_m_k": [0.561, 0.72, 0.73], "by_temperature_w_per_m_k": {"100 K": 0.351, "150 K": 0.473, "200 K": 0.559, "250 K": 0.623, "300 K": 0.67, "400 K": 0.734, "500 K": 0.772, "600 K": 0.795}}, "dielectric_response": {"method": "Perturbation theory in r²SCAN+rVV10 by our DFT code, on a shifted 2×2×2 mesh, with the ions' part from the harmonic modes at Γ. One soft mode can dominate that part in a cell.", "known_error": "These weren't themselves checked against measurements. In 356 oxide cells both constants were a median 2% above those of a method in VASP, whose static constant erred by about 25% against measured oxides. That one was 1.6 to 1.8 times too high for five of nine films with much La or Zr, and only 0.4 to 0.6 of the four highest measured constants, those of Nb₂O₅, SrTa₂O₆, LaLuO₃ and a bismuth borate.", "electronic_dielectric_constant": 3.91, "static_dielectric_constant": 16.1, "mean_born_charges_e": {"Al": 3.33, "O": -2.36, "Ta": 5.93}}, "run_times": ["r²SCAN+rVV10 relaxation, perturbation theory with a field and Allen–Feldman sums in our DFT code (100 atoms): 534 s on 16 vCPUs (AMD EPYC)."]}